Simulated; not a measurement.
{"formula": "Ni2Pt6Ga", "space_group": "P4_2/mnm", "property": "Bader charges", "method": {"name": "r²SCAN, with Bader's analysis of the density", "program": "our DFT code", "known_error": "In our tests on over 100 crystals, our DFT code's and VASP's mean charges of an element differed by 0.01 e in the median, and by about 0.3 e at most, in perchlorates, where our DFT code's match a calculation with all the electrons."}, "notes": ["Sites are numbered by element in the order of the structure's list, and are given only where an element's atoms differ by 0.05 e or more.", "A Bader charge is not an oxidation state: in a salt it's usually smaller, and in an alloy it also counts how the atoms share the space.", "Our own script averages the atoms' charges, and gives any maximum of the density on a bond between two like atoms of a non-metal or metalloid to those atoms.", "Electrons between the atoms, as in an electride, count as an atom's unless the density has a maximum there.", "The values leave out spin–orbit coupling.", "The remaining notes are on the crystal's structure and ground state.", "r²SCAN can give a metal moments that are too large, or that the real one lacks, and can choose the wrong order."], "structure": {"cell": {"a": 8.062, "c": 3.917}, "sites": [["Ni", "4f", 0.3199, 0.3199, 0], ["Pt", "4g", 0.3529, 0.6471, 0], ["Pt", "8i", 0.0085, 0.675, 0], ["Ga", "2a", 0, 0, 0]], "relaxed_in": "r²SCAN", "starting_structure": "a calculated one from the Alexandria database"}, "values": {"mean_charges_e": {"Ni": 0.46, "Pt": -0.32, "Ga": 1.0}, "charges_of_unlike_sites_e": {"Pt1": -0.38, "Pt2": -0.29}, "mean_basin_volumes_Å3": {"Ni": 10.0, "Pt": 16.3, "Ga": 9.6}}, "ground_state": {"method": "r²SCAN", "program": "our DFT code", "energy_above_hull_meV_per_atom": 18, "magnetic_order": "ferromagnetic"}, "run_times": {"this_property": ["Our DFT code, r²SCAN single point with Bader charges (18 atoms, 324 k-points, spin-polarised): 96 s on 16 vCPUs (Intel Xeon)."]}}